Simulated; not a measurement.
{"formula": "CsKNi(CN)4", "space_group": "C2/c", "property": "spin–orbit splittings at the band edges", "method": {"name": "r²SCAN with spin–orbit coupling", "program": "dft", "known_error": "In our tests on 11 semiconductors with no atom heavier than tellurium, r²SCAN's split-off energies were typically 5% under the measured ones (in Carrier and Wei, arXiv:cond-mat/0403409), while its gaps are usually too narrow, and its spin splittings have had only one test against measurement (Sakano et al., arXiv:1205.3005)."}, "notes": ["The bands, and so the gap, were made self-consistent with spin–orbit coupling, with no atom moved.", "The crystal has an inversion, which with time reversal keeps every level twofold, so no band's spins are split.", "Coordinates of k are in the reciprocal axes of the conventional cell.", "The remaining notes are on the crystal's structure and ground state.", "The gap in r²SCAN is typically 20 to 30% too narrow, by our tests."], "structure": {"cell": {"a": 10.089, "b": 13.838, "c": 7.355, "beta": 123.52}, "sites": [["Cs", "4e", 0, 0.126, 0.25], ["K", "4e", 0, 0.4879, 0.25], ["Ni", "4c", 0.25, 0.25, 0], ["C", "8f", 0.1609, 0.305, 0.7302], ["C", "8f", 0.2299, 0.1318, 0.8731], ["N", "8f", 0.1067, 0.3393, 0.5584], ["N", "8f", 0.2213, 0.0583, 0.7898]], "relaxed_in": "r²SCAN", "starting_structure": "a calculated one from the Open Quantum Materials Database"}, "values": {"r²SCAN_gap_without_the_coupling_eV": 3.4, "r²SCAN_gap_with_the_coupling_eV": 3.38, "valence_top_at": "zone-boundary point k = (0, 1, 0)", "conduction_bottom_at": "near k = (0.08, 0, 0.33)", "valence_spin_splitting_meV": 0, "valence_spin_splitting_coefficient_α_eV_Å": 0, "conduction_spin_splitting_meV": 0, "conduction_spin_splitting_coefficient_α_eV_Å": 0}, "ground_state": {"method": "r²SCAN", "program": "dft", "energy_above_hull_meV_per_atom": 63, "magnetic_order": "none"}, "notes_on_the_results": {"notes": ["Without the coupling, neither edge is a threefold level that lies clear of the other bands, so no split-off energy is given.", "The remaining notes are on the crystal's structure and ground state.", "The crystal's relaxation began in space group P-1 with 22 atoms in the primitive cell, and ended within 0.03 Å of the higher symmetry of space group C2/c."]}, "run_times": {"this_property": ["r²SCAN+SOC single point with band energies (22 atoms, 3×3×3 k-mesh, with a search for the band edges over many further k-points): 22 s on 16 vCPUs (AMD EPYC)."]}}